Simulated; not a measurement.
{"formula": "Ba3AgIn2", "space_group": "Cmmm", "property": "electric field gradients and quadrupole couplings", "method": {"name": "r²SCAN", "program": "dft", "known_error": "In our tests on 74 crystals, 83 quadrupole couplings of various elements lay typically 10% from the measured ones, and within 25% four times in five, though small ones can be far off."}, "notes": ["The gradients are for atoms at rest. Vzz is the tensor's principal value of largest size. A coupling is the size of eQVzz/h, for the isotope's tabulated quadrupole moment Q (Stone, IAEA, INDC(NDS)-0833, 2021). A site's number counts its element's sites in the structure's order.", "Spin–orbit coupling is left out, which can move the gradients at and beside In. In our tests it moved some heavy elements' by next to nothing, and Bi's in Bi₂Se₃ by over half."], "caution": "Some of these results are doubtful; see the notes after them.", "values": {"sites": {"Ba1": {"Vzz_1e21_V_per_m2": 4.17, "asymmetry": 0.77, "isotope": "137Ba", "quadrupole_coupling_size_MHz": 23.8, "highest_NQR_line_MHz": 13.0}, "Ba2": {"Vzz_1e21_V_per_m2": 0.66, "asymmetry": 0.18, "isotope": "137Ba", "quadrupole_coupling_size_MHz": 3.77, "highest_NQR_line_MHz": 1.9}, "Ag": {"Vzz_1e21_V_per_m2": 3.61, "asymmetry": 0.72}, "In": {"Vzz_1e21_V_per_m2": -2.79, "asymmetry": 0.05, "Vzz_axis": "along b", "isotope": "115In", "quadrupole_coupling_size_MHz": 52.2, "highest_NQR_line_MHz": 8.69}}}, "structure": {"cell": {"a": 5.83, "b": 17.867, "c": 4.229}, "sites": [["Ba", "2a", 0, 0, 0], ["Ba", "4i", 0, 0.345, 0], ["Ag", "2c", 0.5, 0, 0.5], ["In", "4j", 0, 0.183, 0.5]], "relaxed_in": "r²SCAN", "starting_structure": "a calculated one from the Alexandria database"}, "ground_state": {"method": "r²SCAN", "program": "dft", "energy_above_hull_meV_per_atom": 37, "magnetic_order": "none"}, "notes_on_the_results": {"notes": ["By Löwdin's projections, In's p orbital along the axis of Vzz holds 0.73 electrons, and the two across it 0.65 each on average. These counts move charge from anions to cations, so they compare only between sites with like neighbours, and to about 0.03 electron. In our tests an imbalance of under 0.2 electron followed the gradient poorly.", "At Ba1, Ba2 and Ag, a coarser mesh of k-points may change the gradient by up to a quarter, or by 0.04 × 10²¹ V/m² where it is small."]}, "run_times": {"this_property": ["r²SCAN single point with electric field gradients, 2 runs (6 atoms): 11 s (864 k-points) and 17 s (1,800 k-points) on 16 vCPUs (AMD EPYC).", "r²SCAN single point (6 atoms, 384 k-points): 20 s on 4 vCPUs (AMD EPYC).", "Together these used 8.8 vCPU-minutes."]}}